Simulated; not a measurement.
{"formula": "RbMnHfS3", "space_group": "Cmcm", "property": "relaxed structure and formation energy", "method": {"name": "r²SCAN", "program": "dft", "known_error": "On magnetic metals in our tests, it missed measured formation enthalpies by 0.08 eV per atom and volumes by 2% on average. Its competing phases and elements may have used any of our builds. Put on one zero, their energies agreed within 0.13 meV per atom in nine of ten, but about one magnetic run in fifty ended in another state."}, "notes": ["A learned potential took the relaxation's first steps, and DFT finished it. No distortion of lower symmetry was looked for, except any that an order of spins or orbitals brings, so the crystal may be unstable against one.", "The values with spin–orbit coupling rest on a further run, with no atom moved and the spins started along c. All the others leave it out.", "The hull is built from a list of measured and predicted phases of these elements, in the same method. Most of those were relaxed by a learned potential and then loosely by DFT, which in a few left the potential's cell as it was.", "In our tests the cohesive energies of 22 transition metals missed by 0.4 eV per atom on average, and a compound carries its elements' errors in proportion.", "The states at the Fermi level are averaged over about 0.1 eV.", "A label such as S1 counts that element's sites, in the structure's order.", "Our list of phases has no other structure of this formula, so none was compared.", "Without a U, r²SCAN can turn an insulating sulfide or selenide with moments into a metal, as r²SCAN did GaV₄S₈ in our tests, though most such metals had no gap in HSE06 either.", "r²SCAN can give a metal moments that are too large, or that the real one lacks, and can choose the wrong order."], "caution": "Some of these results are doubtful; see the notes after them.", "structure": {"cell": {"a": 3.795, "b": 14.873, "c": 9.888}, "sites": [["Rb", "4c", 0, 0.2607, 0.25], ["Mn", "4c", 0, 0.539, 0.25], ["Hf", "4a", 0, 0, 0], ["S", "4c", 0, 0.944, 0.25], ["S", "8f", 0, 0.3836, 0.5463]], "relaxed_in": "r²SCAN", "before_relaxation": {"source": "a calculated one from the Open Quantum Materials Database", "space_group": "Cmcm", "cell": {"a": 3.784, "b": 14.968, "c": 9.818}, "sites": [["Rb", "4c", 0, 0.259, 0.25], ["Mn", "4c", 0, 0.5361, 0.25], ["Hf", "4a", 0, 0, 0], ["S", "4c", 0, 0.9419, 0.25], ["S", "8f", 0, 0.3846, 0.5482]]}}, "values": {"formation_energy_eV_per_atom": -1.52, "energy_above_hull_meV_per_atom": 42, "cohesive_energy_eV_per_atom": 4.72, "band_gap_eV": 0.0, "states_at_fermi_level_per_eV_per_atom": 0.21, "unenhanced_sommerfeld_coefficient_mJ_per_K2_per_mol_of_atoms": 0.49, "density_g_per_cm3": 4.94, "volume_Å3_per_atom": 23.25, "magnetic_order": "ferromagnetic", "kind_of_order_is_decided_in_this_method": false, "net_moment_μB_per_formula_unit": 4.0, "formation_energy_with_spin_orbit_eV_per_atom": -1.517, "band_gap_with_spin_orbit_eV": 0.0, "states_at_fermi_level_with_spin_orbit_per_eV_per_atom": 0.21, "dimensions_of_bonding": 3, "is_polar": false, "nearest_neighbours_Å": {"Mn–S": 2.32, "Hf–S": 2.61, "Rb–S": 3.32}, "neighbours": {"Rb": "8 S (2 at 3.32, 2 at 3.45 and 4 at 3.50 Å)", "Mn": "4 S (2 at 2.32 and 2 at 2.37 Å) and 4 Hf at 3.17 Å [MnS₄ tetrahedron, angles 107 to 120°]", "Hf": "6 S at 2.61 Å and 4 Mn at 3.17 Å [HfS₆ octahedron, angles 87 to 93°]", "S1": "2 Mn at 2.37 Å (107° apart), 2 Hf at 2.61 Å and 2 Rb at 3.32 Å", "S2": "1 Mn at 2.32 Å, 2 Hf at 2.61 Å and 3 Rb (1 at 3.45 and 2 at 3.50 Å)"}, "shortest_distances_of_other_pairs_Å": {"Rb–Rb": 3.8, "Mn–Mn": 3.8, "Hf–Hf": 3.8, "Rb–Mn": 3.8}, "lowest_mixture_of_other_formulas": [{"formula": "RbHf2S4", "space_group": "Pmmn", "share_of_atoms": 0.583, "formation_energy_eV_per_atom": -1.833, "structure_is_by_analogy": true}, {"formula": "Rb2Mn3S4", "space_group": "Ibam", "share_of_atoms": 0.375, "formation_energy_eV_per_atom": -1.313, "structure_is_from": "the Materials Project"}, {"formula": "Mn", "share_of_atoms": 0.042}], "energy_above_that_mixture_meV_per_atom": 42}, "notes_on_the_results": {"notes": ["Through its 4 S, Mn shares edges with 4 Hf, and corners with 2 Mn (Mn–S–Mn 107°). Through its 6 S, Hf shares edges with 4 Mn and 2 Hf, and corners with 2 Hf (Hf–S–Hf 143°). That count leaves out Rb.", "The formation energy is relative to bcc Rb, antiferromagnetic δ-Mn (lower in r²SCAN than its usual form), hcp Hf and orthorhombic S₈.", "The magnetic order is undecided, since the lowest states are too close to rank with confidence.", "It has no gap, as the valence and conduction bands overlap, by at least 0.58 eV.", "With spin–orbit coupling it has no gap, as the valence and conduction bands, of both spins together, overlap by at least 0.57 eV. Without it there is none, as they overlap by at least 0.58 eV. The two overlaps come from different k-points, so a change in them needn't all be the coupling's."]}, "run_times": {"relaxation_and_ground_state": ["The learned potential PET-OMat, first guess at the structure, which DFT may not use (12 atoms): 8 s on 4 vCPUs (Intel Xeon).", "r²SCAN single point (12 atoms, 48 k-points, spin-polarised): 11 s on 4 vCPUs (AMD EPYC).", "r²SCAN single point, 13 runs (spin-polarised): from 11 s (12 atoms, 180 k-points, light settings) to 89 s (48 atoms, 48 k-points, light settings) on 16 vCPUs (Intel Xeon), summing to 6.0 min.", "r²SCAN relaxation (12 atoms, 144 k-points, spin-polarised, 5 steps): 33 s on 16 vCPUs (Intel Xeon).", "r²SCAN single point with band energies, 4 runs (12 atoms, 320 k-points, spin-polarised): from 16 s (bands at 15 k-points) to 59 s (bands at 168 k-points) on 16 vCPUs (Intel Xeon), summing to 2.4 min.", "r²SCAN single point with density of states (12 atoms, 81 k-points, 648-point k-mesh for the density of states, spin-polarised): 28 s on 16 vCPUs (Intel Xeon).", "r²SCAN+SOC single point with density of states (12 atoms, 81 k-points, 648-point k-mesh for the density of states): 62 s on 16 vCPUs (Intel Xeon).", "r²SCAN+SOC single point with band energies (12 atoms, 81 k-points, bands at 17 k-points): 23 s on 16 vCPUs (Intel Xeon).", "Together these used 2.9 vCPU-hours."]}}